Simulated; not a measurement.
{"formula": "Ba3In2NpO9", "space_group": "P-3m1", "property": "altermagnetism and spin splitting", "method": {"name": "r²SCAN+U (U = 1 eV on Np)", "program": "dft", "known_error": "Its classing of a given order agreed with a second analysis for all 137 antiferromagnets in our tests, so it is as sure as the calculated order and structure."}, "notes": ["These values belong to the calculated collinear order, which may well not be the real one, and another order would have others.", "The values leave out spin–orbit coupling.", "The remaining notes are on the crystal's structure and ground state.", "The moments on neptunium are the spins alone, without the orbital moment, which opposes the spin and is usually as large or larger. The real moments on neptunium, and their order, may be quite different, or they may vanish.", "With spin–orbit coupling a gap in r²SCAN+U is usually too narrow, so it needn't be nearer the real one than the gap without.", "r²SCAN+U can choose the wrong magnetic order, or give one to a crystal that really has none."], "structure": {"cell": {"a": 6.002, "c": 7.383}, "sites": [["Ba", "1a", 0, 0, 0], ["Ba", "2d", "1/3", "2/3", 0.3053], ["In", "2d", "1/3", "2/3", 0.8389], ["Np", "1b", 0, 0, 0.5], ["O", "3e", 0.5, 0, 0], ["O", "6i", 0.1621, 0.8379, 0.6611]], "relaxed_in": "r²SCAN+U (U = 1 eV on Np)", "starting_structure": "a calculated one from the Alexandria database"}, "values": {"is_altermagnet": false, "largest_spin_moment_within_a_sphere_μB": 1.05}, "ground_state": {"method": "r²SCAN+U", "program": "dft", "energy_above_hull_meV_per_atom": 0, "magnetic_order": "antiferromagnetic"}, "notes_on_the_results": {"notes": ["In the calculated order, spins are opposed in 2/3 of the Np–Np pairs at 6.00 Å and in none at 7.38 Å. The real crystal's pattern can be another.", "It isn't an altermagnet, since a translation takes one spin's atoms to the other's, which makes the two spins' bands the same at every k-point. None of the orders that were searched is one."]}}